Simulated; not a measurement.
{"formula": "Na2AuP", "space_group": "Cmcm", "property": "Mössbauer parameters", "of": {"nucleus": "197Au"}, "method": {"name": "r²SCAN", "program": "dft", "known_error": "Those of linear gold(I) were 11 to 38% too small, and those of square-planar gold(III) up to 1.9 mm/s off, most of all where the measured one is near zero."}, "notes": ["Spin–orbit coupling is left out, which can move the gradients at and beside Au. In our tests it moved some heavy elements' by next to nothing, and Bi's in Bi₂Se₃ by over half.", "The line was fitted to shifts from −1.47 to +2.45 mm/s, so one outside that range may be further off.", "The remaining notes are on the crystal's structure and ground state.", "With spin–orbit coupling a gap in r²SCAN is usually too narrow, so it needn't be nearer the real one than the gap without."], "values": {"sites": {"Au": {"isomer_shift_mm_per_s": null, "quadrupole_splitting_mm_per_s": -5.83, "Vzz_1e21_V_per_m2": -53.6, "asymmetry": 0.38, "Vzz_axis": "towards a neighbouring P"}}}, "structure": {"cell": {"a": 8.644, "b": 6.858, "c": 5.755}, "sites": [["Na", "8g", 0.1785, 0.3526, 0.25], ["Au", "4a", 0, 0, 0], ["P", "4c", 0, 0.7194, 0.25]], "relaxed_in": "r²SCAN", "starting_structure": "a calculated one, made by putting other elements into a structure from the Materials Project or the Crystallography Open Database and relaxing it with the learned potential PET-OMat"}, "ground_state": {"method": "r²SCAN", "program": "dft", "energy_above_hull_meV_per_atom": 0, "magnetic_order": "none"}, "notes_on_the_results": {"notes": ["The parameters are for atoms at rest. Velocities are for the γ ray of 77.3 keV. The splitting has the sign of eQVzz, for the ground level's tabulated quadrupole moment Q of +547 mb (Stone, IAEA, INDC(NDS)-0833, 2021).", "At Au the isomer shift comes out as +3.46 mm/s.", "By Löwdin's projections in the DFT code, Au's d orbitals hold 9.71 electrons, and dxy + dx²−y² − (dxz + dyz)/2 − dz² is +0.19, with z along the axis of Vzz. These counts move charge from anions to cations, so they compare only between sites with like neighbours, and to about 0.03 electron. A positive imbalance makes Vzz more positive, but uneven p orbitals, which aren't counted, often outweigh it.", "The isomer shift is against a source in Pt, from the density at the nucleus by a straight line that is fitted to the measured shifts of 12 sites. It misses those by nearly a fifth of their range, so the shift isn't given as a value.", "The remaining notes are on the crystal's structure and ground state.", "At its size, the gap in r²SCAN is typically 20 to 40% too narrow, by our tests, and can be under half the real one."]}, "run_times": {"this_property": ["r²SCAN single point with electric field gradients (8 atoms, 240 k-points): 10 s on 4 vCPUs (Intel Xeon).", "r²SCAN single point (8 atoms, 240 k-points): 29 s on 4 vCPUs (Intel Xeon).", "Together these used 2.6 vCPU-minutes."]}}